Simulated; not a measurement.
{"formula": "La5AuSn3", "space_group": "P6_3/mcm", "property": "Mössbauer parameters", "of": {"nucleus": "197Au"}, "method": {"name": "r²SCAN", "program": "dft", "known_error": "Those of linear gold(I) were 11 to 38% too small, and those of square-planar gold(III) up to 1.9 mm/s off, most of all where the measured one is near zero. These runs use the DFT code's usual PAW data, as the ground state did."}, "notes": ["The hyperfine field rests on the calculated magnetic order, leaves out its orbital and dipolar parts, which can be as large, and isn't given as a value. It has hardly been tested at this nucleus, and may be several times off.", "Spin–orbit coupling is left out, which can move the gradients at and beside Au and Sn. In our tests it moved some heavy elements' by next to nothing, and Bi's in Bi₂Se₃ by over half.", "The gradients are those of the magnetic state, whose order, uneven filling of the orbitals or slight distortion can give a site a gradient or an asymmetry that the structure's symmetry forbids.", "The line was fitted to shifts from −1.47 to +2.45 mm/s, so one outside that range may be further off.", "The remaining notes are on the crystal's structure and ground state.", "r²SCAN can give a metal moments that are too large, or that the real one lacks, and can choose the wrong order."], "values": {"sites": {"Au": {"isomer_shift_mm_per_s": null, "quadrupole_splitting_mm_per_s": -0.21, "Vzz_1e21_V_per_m2": -1.98, "asymmetry": 0, "Vzz_axis": "along c (towards a neighbouring Au)", "contact_hyperfine_field_T": null}}}, "structure": {"cell": {"a": 9.733, "c": 7.007}, "sites": [["La", "4d", "1/3", "2/3", 0], ["La", "6g", 0.2682, 0, 0.25], ["Au", "2b", 0, 0, 0], ["Sn", "6g", 0.617, 0, 0.25]], "relaxed_in": "r²SCAN", "starting_structure": "a guess, made by putting other elements into another crystal's structure, and relaxing or resizing it with learned potentials"}, "ground_state": {"method": "r²SCAN", "program": "dft", "energy_above_hull_meV_per_atom": 38, "magnetic_order": "ferromagnetic"}, "notes_on_the_results": {"notes": ["The parameters are for atoms at rest. Velocities are for the γ ray of 77.3 keV. The splitting has the sign of eQVzz, for the ground level's tabulated quadrupole moment Q of +547 mb (Stone, IAEA, INDC(NDS)-0833, 2021).", "At Au the isomer shift comes out as +8.58 mm/s.", "At Au, a coarser mesh of k-points changes the quadrupole splitting by 0.02 mm/s.", "At Au the calculation gives a contact hyperfine field of −17.9 T, counted as positive along the crystal's net spin moment.", "By Löwdin's projections in the DFT code, Au's d orbitals hold 9.65 electrons, and dxy + dx²−y² − (dxz + dyz)/2 − dz² is 0.00, with z along the axis of Vzz. These counts move charge from anions to cations, so they compare only between sites with like neighbours, and to about 0.03 electron. A positive imbalance makes Vzz more positive, but uneven p orbitals, which aren't counted, often outweigh it.", "The isomer shift is against a source in Pt, from the density at the nucleus by a straight line that is fitted to the measured shifts of 12 sites. It misses those by nearly a fifth of their range, so the shift isn't given as a value."]}, "run_times": {"this_property": ["r²SCAN single point with electric field gradients (18 atoms, 441 k-points, spin-polarised): 2.0 min on 16 vCPUs (Intel Xeon).", "r²SCAN single point with electric field gradients on a coarser k-mesh as a check (18 atoms, 175 k-points, spin-polarised): 9.5 min on 4 vCPUs (Intel Xeon).", "r²SCAN single point (18 atoms, 252 k-points, spin-polarised): 2.1 min on 16 vCPUs (AMD EPYC).", "Together these used 1.7 vCPU-hours."]}}